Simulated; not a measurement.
{"property": "capture of carriers at a defect's level", "host": "4H-SiC", "formula": "SiC", "space_group": "P6_3mc", "defect": "Mg on a site of Si", "symbol": "Mg_Si", "level": "(-1/-2)", "lies_on": "the quasi-cubic site of Si", "series": ["Capture at the levels of Mg_Si in 4H-SiC", "Capture at the (-1/-2) level of Mg_Si in 4H-SiC, alone and with a neighbouring defect", "Capture at the (-1/-2) level of defects on a site of Si in 4H-SiC", "Capture at the (-1/-2) level of Mg on a group-IV site, in several hosts"], "method": "Every value is calculated by DFT, and not measured, in our plane-wave PAW DFT code. Each is under its method's name: the screened hybrid HSE06; DD-r²SCAN, which is r²SCAN with a share of 1/ε∞ = 0.151 of unscreened exact exchange; the middle-range hybrid HISS; or plain r²SCAN, whose gap is too narrow. The cell has 160 sites, on r²SCAN's lattice, with a shifted 2×2×2 k-mesh and smooth cutoffs centred on 390 eV (HSE06, DD-r²SCAN, HISS and r²SCAN). Each charge's start came from a search of many sites, shapes and spins in r²SCAN and HSE06, on an earlier build. HSE06 relaxed those starts. To find two states that a downhill path joins, one charge's structure is then given the other charge and relaxed. Each method relaxed both states at those spins, and followed each along the line through the minima, with closed shells kept unpolarised. Lower electronic states were searched for at both minima's structures, and not at the other points. The points take a looser SCF tolerance than the default, which moved a test's energy by under 0.2 meV. Where the carrier leaves its orbital on the defect, the difference of the two curves is extended as a straight line. Levels have Kumagai and Oba's correction (Phys. Rev. B 89, 195205), and count from that method's own band edges. The ions beyond the cell are added, as a second vibration that a point charge displaces, to the relaxation energies, Huang–Rhys factors, light, barriers and cross-sections. Cross-sections follow Alkauskas, Yan and Van de Walle (Phys. Rev. B 90, 075202), on each method's anharmonic curves. All take HSE06's electron–phonon coupling with the bands within 26 meV of the edge, uncorrected for the cell's charge, and a point charge's Sommerfeld factor at HSE06's harmonic mean mass. That analysis is by our own code. There is no spin–orbit coupling, dispersion term, vibrational entropy or narrowing of the gap by vibrations.", "lab_check": {"result": "This kind missed most of the marks that were set before it was compared with measurements. Only its levels passed. The figures are HSE06's, mostly for Si, Ge and GaN, and no gate oxide or silicon nitride was checked.", "levels": "Passed in HSE06 and DD-r²SCAN, and missed in the other two. 55 of 57 were found, and missed by 0.13 eV on average (10% of the gap), and by up to 0.67. DD-r²SCAN's missed by 0.13, HISS's by 0.18 and r²SCAN's by 0.28. Differences within a host missed by 0.14 eV, which is 90% of their mean size, though those over 0.2 eV had the right sign in 93% of pairs. The only three in oxides (Ga₂O₃ and ZnO) were all about 0.4 eV too shallow (34 to 71% of their depth). HSE06's gaps of GaN and AlN are 8% too narrow, and the other hybrids' 5 to 16% too wide. Oxides' gaps may be further off.", "relaxation_energies": "Missed. 20 were too large by 0.17 eV on average (53% of the measured mean), as an offset and not a factor, and the other hybrids' were larger still. In GaN about 0.07 eV of that comes from how the measured ones are defined. Changes within a host were good to 28%, and those over 0.1 eV had the right sign in 96% of pairs. Ten phonon energies were 37% too low, largely as they leave out the ions beyond the cell.", "light": "Missed. All 16 energies were too low, by 0.45 eV on average (17%; DD-r²SCAN's missed by 12% and HISS's by 11%) and by up to 1.3 in ZnO, though changes over 0.2 eV within a host all had the right sign. Ten widths in GaN were within 11% on average, but their order was unreliable.", "cross_sections": "Missed badly. 30 of 44 got a value. The 16 that release under three times their relaxation energy were off by a median factor of 10, and by up to 10⁵. The other 14 were off by a median factor of about 6,000, and by up to 10¹⁰ or more, nearly all too low, as were all 7 at attractive centres.", "barriers": "Missed. The cross-sections' own had a value for only 11, which missed by 0.02 eV on average, or as much as their size. Of the 16 classical barriers on the curves, 8 were under 0.1 eV, and the rest were 0.12 to 2.3 eV. So a high barrier or a small cross-section here doesn't show that the real capture is slow."}, "known_error": "A random sample, of 69 levels of 25 defects, was repeated in HSE06 in a cell about twice as large, at one k-point. In gaps over 2 eV the levels moved by 0.3% of the gap on average, the relaxation energies by 1.5% of their mean and the barriers by 5% of theirs. In narrower gaps those were 1.3%, 7% and 27%, the last mostly in a few cases. Cross-sections typically moved under twofold, but at worst by over 10⁵ (in Ge). By the later, fuller set of those repeats, about one in nine distances between the minima, and one in seven Huang–Rhys factors, moved by 10% or more. Searching 26 crossings in all coordinates changed their barriers by about 20% of their mean, and lowered 5 by over 0.1 eV. In a small cell, VASP's HSE06 repeated 172 sums of the two relaxation energies to 0.3% of their mean in the wider gaps, and to 0.5% in the narrower. In one more it ended in another electronic state, and was 55% higher. A barrier that rests on an extended curve is rough. Searching 61 defects again, with three times the random moves, found a lower state at 7 of their 183 stable charges (4%).", "definitions": "Q is the mass-weighted distance along the straight line from the higher charge's minimum (x = 0) to the lower's (x = 1). A charge's relaxation energy is its energy at the other's structure above its own minimum. Its phonon energy is from the cell's curvature along Q about that minimum, and its Huang–Rhys factor counts the phonons in its relaxation. A barrier on the curves is the least classical energy at which the two states meet, with the carrier at its band's edge. Tunnelling or a crossing off the line can make a real activation energy far lower, and a repulsive centre's field adds to it. Marcus's is (released − λ)²/4λ, for the mean relaxation energy λ, where the two are within twofold. A capture is inverted if it releases more than the final charge's relaxation energy. Light's energies are vertical ones, between the level and that band's edge. They're given where they lie in the gap and both charges keep the carrier on the defect, and don't show that it glows. A width is at half height, for a Gaussian. It takes one vibration along the line for all those in the cell, and so is narrower than they would give wherever soft and stiff ones both take part. A cross-section is for direct capture by many phonons alone, into one final structure, and is the coefficient over √(3kT/m), with the density-of-states mass. It leaves out capture through excited or hydrogen-like states, other vibrations, Auger capture and light, so a real one can be far larger. The carrier is taken to be in its band, though many oxides trap holes by themselves. A host's atom between the sites, with an empty site beside it, has sometimes just swung aside by about 1 Å, with its bonds whole. A small v is a vacancy.", "band_gap_eV": {"HSE06": 3.14, "DD-r²SCAN": 3.5, "HISS": 3.68, "r²SCAN": 2.61}, "level_above_valence_band_eV": {"HSE06": 1.15, "DD-r²SCAN": 1.31, "HISS": 1.42, "r²SCAN": 0.88}, "distance_between_the_minima_u½Å": {"HSE06": 0.76, "DD-r²SCAN": 0.78, "HISS": 0.85, "r²SCAN": 0.61}, "longest_move_of_an_atom_Å": {"HSE06": 0.07, "DD-r²SCAN": 0.07, "HISS": 0.08, "r²SCAN": 0.05}, "part_of_each_relaxation_energy_from_ions_beyond_the_cell_eV": 0.09, "states": [{"charge": -1, "net_spin_μB": 1, "structure_in_HSE06": "One Mg lies on a 4-fold site of Si, with 4 C at 2.06 to 2.19 Å.", "relaxation_energy_eV": {"HSE06": 0.33, "DD-r²SCAN": 0.36, "HISS": 0.45, "r²SCAN": 0.2}, "phonon_energy_meV": {"HSE06": 61, "DD-r²SCAN": 62, "HISS": 65, "r²SCAN": 55}, "Huang_Rhys_factor": {"HSE06": 4.7, "DD-r²SCAN": 5.1, "HISS": 6.3, "r²SCAN": 2.7}}, {"charge": -2, "net_spin_μB": 0, "structure_in_HSE06": "One Mg lies on a 4-fold site of Si, with 4 C at 2.08 to 2.10 Å.", "relaxation_energy_eV": {"HSE06": 0.41, "DD-r²SCAN": 0.43, "HISS": 0.51, "r²SCAN": 0.29}, "phonon_energy_meV": {"HSE06": 69, "DD-r²SCAN": 70, "HISS": 71, "r²SCAN": 69}, "Huang_Rhys_factor": {"HSE06": 5.3, "DD-r²SCAN": 5.6, "HISS": 6.7, "r²SCAN": 3.7}}], "electron_capture": {"reaction": "Mg_Si(-1) + e⁻ → Mg_Si(-2)", "centre": "repulsive", "energy_released_eV": {"HSE06": 1.99, "DD-r²SCAN": 2.19, "HISS": 2.26, "r²SCAN": 1.73}, "Marcus's_barrier_eV": {"HSE06": 1.78, "DD-r²SCAN": 2.04, "HISS": 1.63, "r²SCAN": 2.24}, "emitted_light_eV": {"HSE06": 1.58, "DD-r²SCAN": 1.76, "HISS": 1.75, "r²SCAN": 1.43}, "its_width_at_0_K_eV": {"HSE06": 0.43, "DD-r²SCAN": 0.44, "HISS": 0.48, "r²SCAN": 0.39}, "absorbed_light_that_frees_the_carrier_eV": {"HSE06": 2.32, "DD-r²SCAN": 2.55, "HISS": 2.71, "r²SCAN": 1.93}, "doubts_on_the_cross_section": "In HSE06 the capture releases over three times its relaxation energy, where one vibration gives far too little, and other routes usually take over.", "direct_multiphonon_cross_section_at_300_K_cm²": {"HSE06": "under 1e-24", "DD-r²SCAN": "under 1e-24", "HISS": "under 1e-24", "r²SCAN": "under 1e-24"}, "in_HSE06": {"coupling_eV_per_u½Å": 0.012, "coupling_taken_at": "Mg_Si(-2)", "Sommerfeld_factor_at_300_K": 0.014}}, "hole_capture": {"reaction": "Mg_Si(-2) + h⁺ → Mg_Si(-1)", "centre": "attractive", "energy_released_eV": {"HSE06": 1.15, "DD-r²SCAN": 1.31, "HISS": 1.42, "r²SCAN": 0.88}, "barrier_rests_on_an_extended_curve_in": "HSE06, DD-r²SCAN, HISS and r²SCAN", "Marcus's_barrier_eV": {"HSE06": 0.41, "DD-r²SCAN": 0.53, "HISS": 0.46, "r²SCAN": 0.41}, "emitted_light_eV": {"HSE06": 0.82, "DD-r²SCAN": 0.95, "HISS": 0.97, "r²SCAN": 0.68}, "its_width_at_0_K_eV": {"HSE06": 0.34, "DD-r²SCAN": 0.36, "HISS": 0.42, "r²SCAN": 0.28}, "absorbed_light_that_frees_the_carrier_eV": {"HSE06": 1.56, "DD-r²SCAN": 1.74, "HISS": 1.94, "r²SCAN": 1.17}, "doubts_on_the_cross_section": "In HSE06 the capture releases over three times its relaxation energy, where one vibration gives far too little, and other routes usually take over. An attractive centre often captures much faster through its hydrogen-like states.", "direct_multiphonon_cross_section_at_300_K_cm²": {"HSE06": 4.2e-16, "DD-r²SCAN": 8.7e-17, "HISS": 3e-16, "r²SCAN": 5e-16}, "its_range_among_the_hybrids_in_decades": 0.7, "in_HSE06": {"coupling_eV_per_u½Å": 0.1, "coupling_taken_at": "Mg_Si(-1)", "Sommerfeld_factor_at_300_K": 27.0, "coefficient_at_300_K_cm³_per_s": 3.9e-09, "cross_section_cm²": {"150 K": 6.5e-16, "450 K": 4.6e-16}, "its_activation_energy_near_300_K_eV": 0.0}}, "agreement_between_methods": {"the_level_lies": {"in the gap's lower half": "HSE06, DD-r²SCAN, HISS and r²SCAN"}, "the_lower_barrier_on_the_curves_is": {"the hole's": "HSE06, DD-r²SCAN, HISS and r²SCAN"}, "the_electron's_capture_is": {"inverted": "HSE06, DD-r²SCAN, HISS and r²SCAN"}, "the_hole's_capture_is": {"inverted": "HSE06, DD-r²SCAN, HISS and r²SCAN"}, "range_of_λ_among_the_hybrids_as_percent_of_its_mean": 27}, "atoms_in_HSE06": {"orbital_that_takes_the_carrier": "By Löwdin's projections at x = 0.5 and one k-point, which can make like atoms differ, it has 49% on C4 (mostly p), 6% on C7 (mostly p) and 6% on C2 (mostly p), and 6% on the half of the atoms that is furthest from the defect.", "bonds_and_near_distances_that_change_most_Å_from_-1_to_-2": ["C4–Mg1 2.192 → 2.082", "Si2–C4 1.865 → 1.816", "Si3–C4 1.854 → 1.808", "C4–Si1 1.854 → 1.808", "Si1–C6 1.880 → 1.906", "Si3–C5 1.880 → 1.904"], "columns": "atom | place at x = 0, in Å from the defect's middle | move to x = 1, in Å | moments at x = 0 and 1, in μB | Bader charges likewise", "nearest_atoms": ["Mg1 | 0.00 0.00 0.00 | 0.00 -0.05 -0.01 | 0.06 0.00 | 1.63 1.63", "C1 | 1.71 0.93 -0.69 | 0.00 0.01 0.00 | 0.03 0.00 | -2.87 -2.90", "C2 | -1.72 0.92 -0.69 | 0.01 0.01 0.00 | 0.04 0.00 | -2.87 -2.90", "C3 | 0.00 -0.07 2.08 | 0.00 0.02 0.01 | 0.02 0.00 | -2.87 -2.89", "C4 | 0.00 -2.08 -0.70 | 0.00 0.06 0.02 | 0.45 0.00 | -2.44 -2.90", "Si1 | 1.57 -2.72 0.03 | -0.06 0.00 -0.04 | 0.04 0.00 | 2.87 2.88", "Si2 | 0.00 -1.84 -2.55 | 0.00 -0.01 0.06 | 0.04 0.00 | 2.85 2.86", "C5 | -1.54 -2.71 1.91 | 0.00 0.00 -0.01 | 0.00 0.00 | -2.87 -2.86", "C6 | 1.54 -2.71 1.91 | -0.01 0.00 -0.01 | 0.00 0.00 | -2.87 -2.86", "C7 | 1.54 -4.50 -0.61 | 0.01 -0.01 0.01 | 0.05 0.00 | -2.82 -2.87"]}, "curves_in_HSE06": {"columns": "x | Q in u½Å | the cell's energy in eV above its own minimum, of Mg_Si(-1) | of Mg_Si(-2). Brackets mark a point that the curve leaves out, as one charge's electrons are changing their state there or before it, and a dash one that wasn't obtained.", "points": ["-3.19 | -2.42 | 2.587 | 4.829", "-2.32 | -1.76 | 1.393 | 3.165", "-1.52 | -1.15 | 0.599 | 1.883", "-0.74 | -0.56 | 0.143 | 0.932", "0.00 | 0.00 | 0.000 | 0.317", "0.25 | 0.19 | 0.016 | 0.180", "0.50 | 0.38 | 0.063 | 0.081", "0.75 | 0.57 | 0.141 | 0.020", "1.00 | 0.76 | 0.244 | 0.000", "1.66 | 1.25 | (0.436) | 0.146", "2.33 | 1.76 | – | 0.610", "2.99 | 2.26 | – | 1.411", "3.67 | 2.78 | – | 2.613"]}, "host_crystal": {"primitive_cell_Å": ["3.0779 0.0000 0.0000", "-1.5390 2.6655 0.0000", "0.0000 0.0000 10.0772"], "supercell_matrix": [[0, 4, 0], [2, -1, -1], [-5, -2, 0]], "nearest_image_Å": 12.3, "means_over_directions_in_r²SCAN": {"optical_permittivity": 6.64, "static_permittivity": 10.0, "mean_longitudinal_optical_phonon_meV": 121}, "masses_of_one_band_and_valley_in_HSE06": {"electron": {"density_of_states": 0.35, "harmonic_mean": 0.34}, "hole": {"density_of_states": 1.6, "harmonic_mean": 0.68}}}, "run_times": ["HSE06 relaxation and search for lower electronic states in our DFT code (160 atoms): 23 s on one H100.", "HSE06 relaxation and search for lower electronic states in our DFT code, 2 runs (160 atoms): 27 to 29 s each on one H200.", "HSE06 in our DFT code: both charges' relaxations, the points of both curves, and the searches for lower electronic states (160 atoms): 153 s on one H200.", "HSE06 relaxation of the perfect supercell, and band edges in the primitive cell, in our DFT code (160 atoms): 12 s on one H200.", "HSE06 electron–phonon couplings with the band edges in our DFT code (160 atoms): 91 s on one H200.", "DD-r²SCAN in our DFT code: both charges' relaxations, the points of both curves, and the searches for lower electronic states (160 atoms): 213 s on one H100.", "DD-r²SCAN relaxation of the perfect supercell, and band edges in the primitive cell, in our DFT code (160 atoms): 15 s on one H100.", "HISS in our DFT code: both charges' relaxations, the points of both curves, and the searches for lower electronic states (160 atoms): 192 s on one H200.", "HISS relaxation of the perfect supercell, and band edges in the primitive cell, in our DFT code (160 atoms): 33 s on one H200.", "r²SCAN in our DFT code: both charges' relaxations, the points of both curves, and the searches for lower electronic states (160 atoms): 530 s on 32 vCPUs (AMD EPYC).", "r²SCAN relaxation of the perfect supercell, and band edges in the primitive cell, in our DFT code (160 atoms): 17 s on 32 vCPUs (AMD EPYC)."]}